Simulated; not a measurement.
{"formula": "Sr2P", "space_group": "R-3m", "property": "Bader charges", "method": {"name": "r²SCAN+rVV10, with Bader's analysis of the density", "program": "our DFT code", "known_error": "In our tests on over 100 crystals, our DFT code's and VASP's mean charges of an element differed by 0.01 e in the median, and by about 0.3 e at most, in perchlorates, where our DFT code's match a calculation with all the electrons."}, "notes": ["A Bader charge is not an oxidation state: in a salt it's usually smaller, and in an alloy it also counts how the atoms share the space.", "Our own script averages the atoms' charges, and gives any maximum of the density on a bond between two like atoms of a non-metal or metalloid to those atoms."], "caution": "Some of these results are doubtful; see the notes after them.", "structure": {"cell": {"a": 4.47, "c": 21.189}, "sites": [["Sr", "6c", 0, 0, 0.2604], ["P", "3a", 0, 0, 0]], "relaxed_in": "r²SCAN+rVV10", "starting_structure": "a calculated one from the Open Quantum Materials Database"}, "values": {"mean_charges_e": null}, "ground_state": {"method": "r²SCAN+rVV10", "program": "our DFT code", "energy_above_hull_meV_per_atom": 69, "magnetic_order": "ferromagnetic", "kind_of_order_is_decided_in_this_method": false}, "notes_on_the_results": {"notes": ["A run for this analysis departs from the ground state's: a moment differs by 0.81 μB. So one of the two isn't converged, or they are in different states. For that reason its figures, which follow, don't count as the crystal's values.", "Bader charges, in e, as each element's mean: Sr +1.08 and P −2.15.", "The atoms' regions have mean volumes, in Å³, of: Sr 37.0 and P 48.2.", "The remaining notes are on the crystal's structure and ground state.", "An estimate puts this formula's other structure higher. It rests on a stored DFT result in VASP's r²SCAN, shifted by a fit to the scale of our DFT code's r²SCAN+rVV10. Only the shift depends on a structure that a learned potential relaxed.", "The magnetic order is undecided, since no order with opposed spins was tried. DFT often gives a metal weak moments that the real one lacks, so this one's may not be real."]}, "run_times": {"this_property": ["Our DFT code, r²SCAN+rVV10 single point with Bader charges, 2 runs (3 atoms, 2,048 k-points, spin-polarised): 25 to 31 s each on 16 vCPUs (AMD EPYC)."]}}